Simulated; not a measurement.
{"material": "amorphous Al₀.₇Ta₀.₃O₁.₈ on GaN", "family": "amorphous insulators on GaN and silicon carbide", "design": {"channel": "GaN", "host": "Al", "guest": "Ta", "share": 0.3, "nitrogen": 0}, "what": "one cell of amorphous Al₀.₇Ta₀.₃O₁.₈", "formula": "Al28Ta12O72", "method": "Quenched from the melt with the learned potential PET-MAD, which also gave the vibrations, and relaxed with its cell in r²SCAN (our DFT code). The gap with vibrations is from one snapshot, so its difference from the gap at rest is noisy. A gap is at Γ. It passes over one filled level for every 20 anions, and up to as many empty ones that are spread over fewer than ten atoms. The number of empty levels that are passed over is 1 in r²SCAN, 1 in HSE06, and in dielectric-dependent PBE0 1 at rest and 2 in the snapshot. So those four gaps may not all end on the same level. With 1 empty level passed over in each, and the same filled ones, the gaps would be 4.44, 5.59, 7.15 and 6.58 eV. Our DFT code is version 0.2.0, and VASP is version 6.6.1, in our patched build r10. PET-MAD gives forces in two ways, as the gradient of its energy and by a quicker direct prediction, which needn't agree with it. This cell was quenched with the gradient, and the glasses in the method's own check against measurements with the direct forces. The optical permittivity is from r²SCAN in VASP.", "check_against_measurements": {"summary": "Barriers for holes were compared with 18 photoemission values from three groups, mostly of simple oxides on GaN. A change of insulator within one group's values was 0.63 eV off, against 1.03 eV for predicting no change, but among the metal oxides alone it was hardly better than predicting no change. Barriers for electrons failed the same check (1.6 eV off, no better than no change), and oxynitrides, the interface's own dipole and the other properties are unchecked.", "properties": {"barrier for holes": {"bar": "missed, with an error in a change of 0.63 eV, where 0.5 was allowed and predicting no change gives 1.03", "least_change_taken_as_resolved": "0.65 eV"}}, "failed": {"barrier for electrons": "an error in a change of 1.63 eV, against a bar of 0.50 and 1.60 for predicting no change"}}, "known_limit": "Against 12 measured cases on GaN and SiC, ten of this method's conduction edges were within about 0.8 eV, as often high as low. MgO's was about 3 eV too low, and that of an oxide of Al and Ti 1.5 eV too high. So a change in the barrier for electrons between insulators was no better than predicting none.", "caveats": ["By our own rule, a cell is partly crystallised if its cations' strongest Bragg peak is over half a perfect crystal's. Glassy ones have 0.15 to 0.4 of it, and some lie between.", "The hybrid's gaps of these glasses can miss those of real films by about 2 eV either way. Silica's is 9.9 eV against a measured 8.9 (Afanas'ev and Stesmans, 2000), and MgO's barriers on GaN are 2.3 eV for holes and 0.1 for electrons, against a measured 1.2 and 2.8 (Supardan and colleagues, 2019)."], "quench_ps": 13.8, "partly_crystallised": false, "density_g_cm3": 4.517, "optical_permittivity_zz": 3.037, "gap_ev": {"r2scan": 4.438, "hse06": 5.591, "dielectric_dependent_pbe0": 7.149, "dielectric_dependent_pbe0_with_vibrations": 6.743}, "cations": {"Al": {"anions_around": 4.321, "median_bond_angstrom": 1.783}, "Ta": {"anions_around": 5.583, "median_bond_angstrom": 1.976}}, "largest_force_left_ev_angstrom": 0.028, "structure_from_learned_potential": {"lattice_angstrom": [[11.461, 0.0, 0.0], [0.0, 11.461, 0.0], [0.0, 0.0, 11.461]], "sites_fractional": [["Ta", 0.985, 0.4207, 0.0914], ["Al", 0.8958, 0.7011, 0.7655], ["O", 0.8244, 0.178, 0.9928], ["Al", 0.5505, 0.7721, 0.0865], ["O", 0.4853, 0.5141, 0.8396], ["O", 0.0782, 0.1651, 0.5439], ["Ta", 0.0094, 0.0695, 0.4114], ["Ta", 0.8281, 0.1619, 0.166], ["Ta", 0.0016, 0.222, 0.6853], ["O", 0.0783, 0.8306, 0.1163], ["Al", 0.9945, 0.7878, 0.2572], ["O", 0.6721, 0.82, 0.006], ["O", 0.3575, 0.7689, 0.7973], ["O", 0.3506, 0.8089, 0.3345], ["O", 0.3452, 0.9483, 0.9252], ["O", 0.5597, 0.6303, 0.1428], ["O", 0.1014, 0.3211, 0.0544], ["O", 0.4733, 0.0675, 0.7627], ["O", 0.3064, 0.5514, 0.199], ["Ta", 0.3308, 0.3308, 0.5131], ["O", 0.7358, 0.0044, 0.1632], ["O", 0.2161, 0.7356, 0.5269], ["O", 0.0539, 0.6533, 0.7254], ["Ta", 0.1081, 0.9982, 0.1584], ["O", 0.8649, 0.7833, 0.1815], ["Al", 0.1569, 0.5755, 0.2011], ["O", 0.9246, 0.7227, 0.9127], ["O", 0.4745, 0.7199, 0.5414], ["O", 0.0631, 0.5464, 0.4979], ["O", 0.1802, 0.8687, 0.7338], ["O", 0.9525, 0.0562, 0.1405], ["Al", 0.1016, 0.6871, 0.448], ["Ta", 0.8065, 0.279, 0.4702], ["Al", 0.3773, 0.1862, 0.7248], ["O", 0.4918, 0.38, 0.1474], ["O", 0.1118, 0.6861, 0.2936], ["Al", 0.3536, 0.0645, 0.0261], ["Al", 0.5625, 0.2593, 0.0873], ["O", 0.7337, 0.7452, 0.7698], ["Al", 0.606, 0.0157, 0.7038], ["Al", 0.1973, 0.7117, 0.7569], ["Ta", 0.4654, 0.523, 0.2175], ["O", 0.3588, 0.923, 0.5738], ["O", 0.6604, 0.2467, 0.3993], ["O", 0.278, 0.3145, 0.6796], ["O", 0.8766, 0.3269, 0.1708], ["Al", 0.0471, 0.7242, 0.9992], ["O", 0.0308, 0.9497, 0.5366], ["O", 0.412, 0.4627, 0.5757], ["Al", 0.7411, 0.86, 0.8703], ["Al", 0.0624, 0.4254, 0.3999], ["O", 0.7289, 0.0043, 0.7956], ["O", 0.1808, 0.7279, 0.9218], ["O", 0.8636, 0.2176, 0.7922], ["Al", 0.3153, 0.7978, 0.9443], ["Al", 0.5726, 0.3887, 0.8483], ["O", 0.0601, 0.5839, 0.0765], ["Al", 0.1579, 0.0874, 0.8591], ["Al", 0.6149, 0.7484, 0.6461], ["O", 0.0104, 0.046, 0.7782], ["Al", 0.3501, 0.7963, 0.4843], ["O", 0.4325, 0.2929, 0.391], ["O", 0.9228, 0.8356, 0.6805], ["O", 0.7141, 0.414, 0.796], ["O", 0.1233, 0.0316, 0.9972], ["O", 0.3998, 0.1789, 0.5659], ["O", 0.105, 0.2336, 0.8269], ["O", 0.072, 0.4572, 0.2514], ["O", 0.1177, 0.1151, 0.2928], ["O", 0.2647, 0.5785, 0.7151], ["Al", 0.011, 0.5322, 0.6429], ["Al", 0.8559, 0.0734, 0.8707], ["O", 0.8693, 0.1732, 0.5753], ["O", 0.738, 0.3882, 0.5645], ["O", 0.7176, 0.8052, 0.5424], ["O", 0.5277, 0.8975, 0.1744], ["O", 0.2893, 0.9895, 0.1534], ["Al", 0.1935, 0.2996, 0.9365], ["O", 0.6371, 0.3117, 0.9649], ["Al", 0.735, 0.4962, 0.669], ["Al", 0.5854, 0.0423, 0.1878], ["O", 0.6631, 0.1969, 0.1832], ["Al", 0.3775, 0.8695, 0.2045], ["O", 0.2614, 0.0755, 0.7437], ["Al", 0.0501, 0.9265, 0.6856], ["O", 0.5451, 0.873, 0.7133], ["O", 0.9235, 0.3746, 0.4172], ["O", 0.3907, 0.7696, 0.0728], ["O", 0.8934, 0.4184, 0.9581], ["Al", 0.7996, 0.883, 0.0913], ["O", 0.5115, 0.5339, 0.3717], ["O", 0.8647, 0.5751, 0.6727], ["Ta", 0.3642, 0.9282, 0.733], ["O", 0.2631, 0.4259, 0.9013], ["O", 0.8847, 0.1668, 0.3336], ["O", 0.4666, 0.3027, 0.7806], ["O", 0.0468, 0.9239, 0.3105], ["Ta", 0.5324, 0.1588, 0.4488], ["O", 0.0117, 0.38, 0.6646], ["O", 0.8507, 0.9786, 0.4219], ["Al", 0.792, 0.3144, 0.9001], ["O", 0.8525, 0.9383, 0.9539], ["O", 0.1942, 0.3593, 0.436], ["Al", 0.5067, 0.5735, 0.5202], ["O", 0.9524, 0.7442, 0.4236], ["O", 0.4891, 0.1199, 0.0791], ["O", 0.6222, 0.5888, 0.6236], ["Ta", 0.3493, 0.455, 0.7674], ["O", 0.284, 0.1782, 0.9506], ["O", 0.6158, 0.082, 0.5677], ["Ta", 0.8685, 0.8518, 0.5157], ["O", 0.5172, 0.0586, 0.3272]]}, "structure_after_r2scan": {"lattice_angstrom": [[11.292, -0.107, -0.183], [-0.107, 11.708, -0.142], [-0.183, -0.142, 11.348]], "sites_fractional": [["Ta", 0.9909, 0.42, 0.0931], ["Al", 0.8933, 0.706, 0.7635], ["O", 0.8288, 0.1745, 0.9903], ["Al", 0.5553, 0.7715, 0.0892], ["O", 0.4891, 0.5089, 0.8414], ["O", 0.0746, 0.1662, 0.5471], ["Ta", 0.0115, 0.0674, 0.4109], ["Ta", 0.8364, 0.1597, 0.1632], ["Ta", 0.0013, 0.229, 0.6878], ["O", 0.0829, 0.8262, 0.1181], ["Al", 0.9964, 0.7878, 0.2582], ["O", 0.6687, 0.8232, 0.001], ["O", 0.3585, 0.7718, 0.7899], ["O", 0.3494, 0.8086, 0.3353], ["O", 0.3511, 0.9473, 0.9247], ["O", 0.5622, 0.6324, 0.1448], ["O", 0.111, 0.3242, 0.0637], ["O", 0.4713, 0.0697, 0.7572], ["O", 0.31, 0.5514, 0.2004], ["Ta", 0.3237, 0.329, 0.5107], ["O", 0.74, 0.0068, 0.1579], ["O", 0.2178, 0.7318, 0.5387], ["O", 0.0518, 0.6631, 0.7148], ["Ta", 0.1141, 0.9918, 0.1615], ["O", 0.8622, 0.7895, 0.1825], ["Al", 0.1602, 0.5817, 0.2057], ["O", 0.9276, 0.7197, 0.9123], ["O", 0.4723, 0.7168, 0.5422], ["O", 0.0582, 0.5469, 0.5005], ["O", 0.1802, 0.8719, 0.7345], ["O", 0.957, 0.0499, 0.1415], ["Al", 0.0962, 0.6857, 0.4562], ["Ta", 0.801, 0.2832, 0.4681], ["Al", 0.3725, 0.1852, 0.7209], ["O", 0.4984, 0.3789, 0.1449], ["O", 0.1126, 0.6883, 0.3008], ["Al", 0.3533, 0.0612, 0.0291], ["Al", 0.5673, 0.2568, 0.0885], ["O", 0.7321, 0.7498, 0.7666], ["Al", 0.602, 0.0167, 0.6972], ["Al", 0.2008, 0.7142, 0.7445], ["Ta", 0.4707, 0.5214, 0.2145], ["O", 0.3566, 0.9237, 0.571], ["O", 0.653, 0.2404, 0.3968], ["O", 0.2714, 0.3126, 0.6776], ["O", 0.8861, 0.3219, 0.1692], ["Al", 0.0546, 0.7189, 0.9964], ["O", 0.0292, 0.9529, 0.5396], ["O", 0.4059, 0.4622, 0.5751], ["Al", 0.7295, 0.8677, 0.8633], ["Al", 0.055, 0.429, 0.3998], ["O", 0.7285, 0.0083, 0.7891], ["O", 0.1843, 0.7284, 0.9158], ["O", 0.8654, 0.2168, 0.7924], ["Al", 0.3196, 0.7993, 0.94], ["Al", 0.5732, 0.3847, 0.8508], ["O", 0.0662, 0.5843, 0.0754], ["Al", 0.156, 0.0913, 0.8643], ["Al", 0.6137, 0.7494, 0.6443], ["O", 0.0082, 0.048, 0.782], ["Al", 0.3492, 0.7947, 0.4857], ["O", 0.4248, 0.2906, 0.3892], ["O", 0.9194, 0.8386, 0.6794], ["O", 0.7132, 0.4068, 0.794], ["O", 0.1289, 0.0272, 0.9995], ["O", 0.3906, 0.1789, 0.5618], ["O", 0.1068, 0.2351, 0.8336], ["O", 0.0715, 0.4672, 0.2546], ["O", 0.1267, 0.1082, 0.2968], ["O", 0.2584, 0.5732, 0.7236], ["Al", 0.0075, 0.5336, 0.6463], ["Al", 0.8596, 0.0722, 0.8674], ["O", 0.8621, 0.1848, 0.5775], ["O", 0.7299, 0.3911, 0.5602], ["O", 0.7133, 0.8061, 0.5373], ["O", 0.5375, 0.8947, 0.1812], ["O", 0.297, 0.9862, 0.1568], ["Al", 0.201, 0.2987, 0.9465], ["O", 0.6414, 0.3076, 0.9657], ["Al", 0.7293, 0.494, 0.6715], ["Al", 0.5901, 0.0421, 0.1863], ["O", 0.6711, 0.1955, 0.1844], ["Al", 0.3848, 0.8694, 0.2084], ["O", 0.2569, 0.0765, 0.7464], ["Al", 0.0477, 0.9299, 0.6894], ["O", 0.5465, 0.8752, 0.7146], ["O", 0.9131, 0.3811, 0.4114], ["O", 0.3939, 0.7716, 0.0724], ["O", 0.8987, 0.4132, 0.9558], ["Al", 0.8035, 0.8862, 0.0868], ["O", 0.5133, 0.532, 0.3724], ["O", 0.8611, 0.5725, 0.6799], ["Ta", 0.3603, 0.931, 0.7326], ["O", 0.27, 0.4213, 0.9076], ["O", 0.8922, 0.1681, 0.3362], ["O", 0.4625, 0.3007, 0.781], ["O", 0.0514, 0.9217, 0.3129], ["Ta", 0.5217, 0.1565, 0.4442], ["O", 0.0111, 0.3841, 0.6689], ["O", 0.851, 0.9789, 0.4163], ["Al", 0.7937, 0.3095, 0.8988], ["O", 0.851, 0.9385, 0.9482], ["O", 0.1834, 0.3567, 0.4338], ["Al", 0.5017, 0.5717, 0.522], ["O", 0.9502, 0.7459, 0.4249], ["O", 0.4941, 0.1172, 0.0771], ["O", 0.6203, 0.5897, 0.6261], ["Ta", 0.3461, 0.452, 0.7692], ["O", 0.2848, 0.1762, 0.9592], ["O", 0.6077, 0.0791, 0.561], ["Ta", 0.8656, 0.8551, 0.5117], ["O", 0.5059, 0.0599, 0.3174]]}, "run_times": ["r²SCAN and HSE06 on the channel's crystal in our DFT code (4 atoms): 11 s on 16 vCPUs (Intel Xeon).", "melt and quench of the insulator on the channel with PET-MAD, 10 runs (289 atoms): 720 to 1,688 s each on 16 vCPUs (AMD EPYC, Intel Xeon).", "r²SCAN relaxation of the stack in our DFT code, 10 runs (379 atoms): 298 to 665 s each on 16 vCPUs (AMD EPYC, Intel Xeon).", "melt, quench and vibrations of the glass with PET-MAD, on its energy's gradient, 6 runs (112 atoms): 3,404 to 3,529 s each on 4 vCPUs (AMD EPYC).", "r²SCAN relaxation of the glass in our DFT code, 6 runs (112 atoms): 133 to 341 s each on 16 vCPUs (AMD EPYC, Intel Xeon).", "levels of the glass in our DFT code, once with HSE06 and twice with dielectric-dependent PBE0, 6 runs (112 atoms): 190 to 817 s each on 16 vCPUs (AMD EPYC, Intel Xeon)."]}